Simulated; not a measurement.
{"formula": "Bi2AlSe4Br", "space_group": "C2/m", "property": "effective masses", "method": {"name": "r²SCAN+rVV10 without spin–orbit coupling or phonons, as the bare bands' conductivity masses, averaged over each edge's carriers at 300 K", "program": "The DFT code and BoltzTraP2 26.3.1", "known_error": "Without spin–orbit coupling, masses in compounds of Tl, Pb, Bi, Po or At can be far off, and in our tests on two lead chalcogenides were about four times the measured ones or more."}, "notes": ["A carrier's mass is the harmonic mean over directions.", "The distance to the next band is the least at one k-point, among the states within 0.1 eV of the edge.", "Spin–orbit coupling on its heavy atoms can change the masses markedly.", "Coordinates of k are in the reciprocal axes of the conventional cell.", "The remaining notes are on the crystal's structure and ground state.", "Without spin–orbit coupling, the gap in r²SCAN+rVV10 of a compound of Pb, Bi or Po can be far wider than the real one, as it is in PbTe and Bi₂Te₃.", "With spin–orbit coupling a gap in r²SCAN+rVV10 is usually too narrow, so it needn't be nearer the real one than the gap without."], "structure": {"cell": {"a": 12.704, "b": 3.918, "c": 9.482, "beta": 117.97}, "sites": [["Bi", "4i", 0.2062, 0, 0.7476], ["Al", "2a", 0, 0, 0], ["Se", "4i", 0.1553, 0, 0.2926], ["Se", "4i", 0.3895, 0, 0.06], ["Br", "2d", 0, 0.5, 0.5]], "relaxed_in": "r²SCAN+rVV10", "starting_structure": "a calculated one, made by putting other elements into a structure from the Materials Project or the Crystallography Open Database and relaxing it with the learned potential PET-OMat"}, "values": {"electron_mass_mₑ": 0.31, "electron_masses_by_direction_mₑ": {"along b": 0.2, "at 13° from a": 0.35, "at 13° from the normal to the ab plane": 0.58}, "electron_mass_within_layers_mₑ": 0.29, "electron_density_of_states_mass_mₑ": 0.53, "effective_density_of_conduction_states_at_300_K_per_cm3": 9.8e+18, "conduction_bottom_at": "near k = (0.35, 0, −0.4)", "distance_to_the_next_conduction_band_eV": 0.65, "hole_mass_mₑ": 0.73, "hole_masses_by_direction_mₑ": {"along b": 0.53, "at 6° from [101]": 0.56, "at 13° from [10−1]": 2.3}, "hole_mass_within_layers_mₑ": 0.55, "hole_density_of_states_mass_mₑ": 0.81, "effective_density_of_valence_states_at_300_K_per_cm3": 1.8e+19, "valence_top_at": "Γ", "distance_to_the_next_valence_band_eV": 0.19}, "ground_state": {"method": "r²SCAN+rVV10", "program": "dft", "energy_above_hull_meV_per_atom": 20, "magnetic_order": "none"}, "run_times": {"this_property": ["r²SCAN+rVV10 single point with band energies, 5 runs (8 atoms, 48 k-points): from 4 s (bands at 85 k-points) to 37 s (bands at 285 k-points) on 16 vCPUs, summing to 61 s.", "r²SCAN+rVV10 single point with band energies (8 atoms, 48 k-points, bands at 1 k-point): 8 s on 4 vCPUs (AMD EPYC).", "BoltzTraP2, band interpolation and Boltzmann transport (8 atoms, 3 bands, 590 irreducible k-points): 7 s on 4 vCPUs (Intel Xeon).", "Together these used 17 vCPU-minutes."]}}